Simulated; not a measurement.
{"formula": "SrMgPt2Zn", "space_group": "I-4m2", "property": "plasma frequency and Fermi velocity", "method": {"name": "r²SCAN", "program": "The DFT code and BoltzTraP2 26.3.1", "known_error": "In our tests on 28 metals, its plasma frequencies missed the measured ones by 13% in the median and were mostly too high, most of all in the magnets Fe and FeSn, at 1.7 and 2.6 times the measured."}, "notes": ["BoltzTraP2 interpolated the bands from 525 irreducible k-points. The sums over the Fermi surface are at 300 K, without spin–orbit coupling. The plasma frequency is Drude's, unscreened. All electrons are taken to have one mean free path λ, which isn't calculated. Correlations that make electrons heavier are left out."], "values": {"plasma_frequency_eV": 4.85, "rms_fermi_velocity_1e5_m_per_s": 7.33, "resistivity_times_mean_free_path_1e-16_ohm_m2": 16.2, "lowest_plasma_frequency_eV": 4.38, "highest_plasma_frequency_eV": 5.66, "resistivity_times_mean_free_path_along_best_axis_1e-16_ohm_m2": 12.1, "resistivity_times_mean_free_path_along_worst_axis_1e-16_ohm_m2": 19.5}, "structure": {"cell": {"a": 4.199, "c": 11.616}, "sites": [["Sr", "2a", 0, 0, 0], ["Mg", "2c", 0, 0.5, 0.25], ["Pt", "4e", 0, 0, 0.3858], ["Zn", "2d", 0, 0.5, 0.75]], "relaxed_in": "r²SCAN", "starting_structure": "a calculated one from the Alexandria database"}, "ground_state": {"method": "r²SCAN", "program": "dft", "energy_above_hull_meV_per_atom": 21, "magnetic_order": "none"}, "notes_on_the_results": {"notes": ["The plasma frequency is 4.38 eV in the ab plane and 5.66 along c, with a root mean square of 4.85. On their own k-mesh, these sums have 0.34 states per eV and atom at the Fermi level.", "The resistivity times λ is 19.5 × 10⁻¹⁶ Ω m² in the ab plane and 12.1 along c, with a harmonic mean of 16.2."]}, "run_times": {"this_property": ["r²SCAN single point with band energies, 4 runs (5 atoms, 512 k-points): from 8 s (bands at 87 k-points) to 20 s (bands at 320 k-points) on 4 vCPUs (AMD EPYC), summing to 55 s.", "r²SCAN single point with band energies (5 atoms, 512 k-points, bands at 525 k-points): 10 s on 16 vCPUs (Intel Xeon).", "BoltzTraP2, band interpolation and Boltzmann transport, 3 runs (5 atoms, 4 bands): from 8 s (525 irreducible k-points) to 10 s (187 irreducible k-points) on 4 vCPUs (Intel Xeon), summing to 27 s.", "Together these used 8.1 vCPU-minutes."]}}